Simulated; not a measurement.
{"formula": "La6AlGe2", "space_group": "Immm", "property": "Bader charges", "method": {"name": "r²SCAN, with Bader's analysis of the density", "program": "our DFT code", "known_error": "In our tests on over 100 crystals, our DFT code's and VASP's mean charges of an element differed by 0.01 e in the median, and by about 0.3 e at most, in perchlorates, where our DFT code's match a calculation with all the electrons."}, "notes": ["Sites are numbered by element in the order of the structure's list, and are given only where an element's atoms differ by 0.05 e or more.", "A Bader charge is not an oxidation state: in a salt it's usually smaller, and in an alloy it also counts how the atoms share the space.", "Our own script averages the atoms' charges, and gives any maximum of the density on a bond between two like atoms of a non-metal or metalloid to those atoms.", "Electrons between the atoms, as in an electride, count as an atom's unless the density has a maximum there."], "caution": "The crystal's structure or ground state is in some doubt; see the notes after the results.", "values": {"mean_charges_e": {"La": 0.84, "Al": -1.87, "Ge": -1.58}, "charges_of_unlike_sites_e": {"La1": 0.67, "La2": 0.96, "La3": 0.89, "Al1": -1.7, "Al2": -2.05, "Ge1": -1.61, "Ge2": -1.55}, "mean_basin_volumes_Å3": {"La": 30.2, "Al": 39.9, "Ge": 30.1}}, "structure": {"cell": {"a": 10.027, "b": 10.543, "c": 10.639}, "sites": [["La", "8l", 0, 0.1974, 0.2532], ["La", "8m", 0.2902, 0, 0.3284], ["La", "8n", 0.2688, 0.1767, 0], ["Al", "2a", 0, 0, 0], ["Al", "2c", 0.5, 0.5, 0], ["Ge", "4g", 0, 0.3587, 0], ["Ge", "4j", 0.5, 0, 0.117]], "relaxed_in": "r²SCAN", "starting_structure": "a calculated one from the Alexandria database"}, "ground_state": {"method": "r²SCAN", "program": "our DFT code", "energy_above_hull_meV_per_atom": 59, "magnetic_order": "ferromagnetic", "kind_of_order_is_decided_in_this_method": false}, "notes_on_the_results": {"notes": ["The remaining notes are on the crystal's structure and ground state.", "The magnetic order is undecided, since the lowest states are too close to rank with confidence. DFT often gives a metal weak moments that the real one lacks, so this one's may not be real."]}, "run_times": {"this_property": ["Our DFT code, r²SCAN single point with Bader charges (18 atoms, 192 k-points, spin-polarised): 2.1 min on 16 vCPUs (Intel Xeon)."]}}